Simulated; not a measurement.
{"formula": "Lu2Ti2O5Se2", "space_group": "I4/mmm", "property": "elastic stiffness", "method": {"name": "r²SCAN, from the stresses under strains of about 1% with the atoms relaxed, at 0 K", "program": "our DFT code", "known_error": "In our tests of r²SCAN on semiconductors and insulators without moments, the bulk modulus was typically 6% from the measured one (167 crystals), and the shear modulus 4%, mostly too high (57). The strained cells have tetrahedra with Blöchl's correction."}, "notes": ["The constants are the independent ones, in Voigt's notation, with x along a and y in the plane of a and b.", "The first three moduli are a polycrystal's, as Hill's means of Reuss's and Voigt's bounds, and they give the sound speeds and the Debye temperature. The hydrostatic bulk modulus is a single crystal's, in the limit of zero pressure. The minimum conductivity is Cahill's estimate of what vibrations alone would carry in the same solid fully disordered, at high temperature, and isn't the crystal's.", "An elastically stable crystal can still have unstable vibrations."], "caution": "Some of these results are doubtful; see the notes after them.", "structure": {"cell": {"a": 3.754, "c": 24.126}, "sites": [["Lu", "4e", 0, 0, 0.3443], ["Ti", "4e", 0, 0, 0.0747], ["O", "2a", 0, 0, 0], ["O", "8g", 0, 0.5, 0.0946], ["Se", "4e", 0, 0, 0.2006]], "relaxed_in": "r²SCAN", "starting_structure": "a calculated one from the Alexandria database"}, "values": {"bulk_modulus_GPa": 63.9, "shear_modulus_GPa": 47.7, "young_modulus_GPa": 115, "poisson_ratio": 0.2, "elastically_stable": true, "elastic_constants_GPa": {"C11": 240, "C12": 62.7, "C13": 48.7, "C33": 36.6, "C44": 45.8, "C66": 103}, "density_g_per_cm3": 6.68, "hydrostatic_bulk_modulus_GPa": 35.0, "bulk_modulus_bounds_GPa": [35.0, 92.9], "shear_modulus_bounds_GPa": [32.7, 62.7], "universal_anisotropy_index": 6.2, "bulk_over_shear_modulus": 1.34, "young_moduli_along_x_y_z_GPa": [175, 175, 20.9], "linear_compressibilities_along_x_y_z_per_TPa": [-1.92, -1.92, 32.4], "longitudinal_sound_speed_km_per_s": 4.37, "transverse_sound_speed_km_per_s": 2.67, "mean_sound_speed_km_per_s": 2.95, "debye_temperature_K": 353, "minimum_lattice_thermal_conductivity_W_per_m_K": 0.87}, "ground_state": {"method": "r²SCAN", "program": "our DFT code", "energy_above_hull_meV_per_atom": 15, "magnetic_order": "none"}, "repeats": [{"of": "small strains", "report": ["VASP relaxed and strained the crystal again, in r²SCAN.", "Elastic constants in GPa (atoms relaxed under strains of about 1%, x along a and y in the plane of a and b): C₁₁ = 236, C₁₂ = 61.6, C₁₃ = 46.2, C₃₃ = 32.2, C₄₄ = 45.4, C₆₆ = 103.", "A polycrystal, by Hill's mean: bulk modulus 60.2 GPa, shear modulus 46.1 GPa, Young's modulus 110 GPa, Poisson's ratio 0.20. The crystal is so anisotropic that the mean is only a rough guide, since Reuss's and Voigt's bounds put the bulk modulus between 30.0 and 90.4 GPa and the shear modulus between 29.9 and 62.2 GPa."], "run_times": {"this_calculation": ["The learned potential PET-OMat, finite-difference Hessian to precondition DFT's relaxation, 5 runs (11 atoms): 12 to 14 s each on 4 vCPUs (AMD EPYC), summing to 66 s."]}}], "notes_on_the_results": {"notes": ["The crystal is so anisotropic that its polycrystal's moduli are only a rough guide.", "The remaining notes are on the crystal's structure and ground state.", "In r²SCAN, a gap as narrow as this crystal's is often half the real one, or less."]}, "run_times": {"this_property": ["Our DFT code, r²SCAN relaxation in a fixed cell for the elastic constants, 5 runs (11 atoms, 18×18×18 k-mesh): from 44 s (1 step) to 4.6 min (7 steps) on 16 vCPUs (Intel Xeon), summing to 11 min.", "Our DFT code, r²SCAN single point for the elastic constants (11 atoms, 18×18×18 k-mesh): 20 s on 16 vCPUs (AMD EPYC).", "Together these used 3.0 vCPU-hours."]}}